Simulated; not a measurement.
{"material": "amorphous Hf₀.₇La₀.₃O₁.₃₅N₀.₃₄ on GaN", "family": "amorphous insulators on GaN and silicon carbide", "design": {"channel": "GaN", "host": "Hf", "guest": "La", "share": 0.3, "nitrogen": 0.2}, "what": "one periodic stack of amorphous Hf₀.₇La₀.₃O₁.₃₅N₀.₃₄ and GaN(0001), with two interfaces", "formula": "Ga120Hf28La12H18N136O59", "method": "Quenched from the melt with the learned potential PET-MAD, and partly relaxed in r²SCAN with the channel's inner planes held. The barriers use this stack's line-up, HSE06 edges for the channel, and dielectric-dependent PBE0 edges for the vibrating glass. The channel is two mirrored halves, whose backs are capped with hydrogen and face each other across a gap.", "check_against_measurements": {"summary": "Barriers for holes were compared with 18 photoemission values from three groups, mostly of simple oxides on GaN. A change of insulator within one group's values was 0.63 eV off, against 1.03 eV for predicting no change, but among the metal oxides alone it was hardly better than predicting no change. Barriers for electrons failed the same check (1.6 eV off, no better than no change), and oxynitrides, the interface's own dipole and the other properties are unchecked.", "properties": {"barrier for holes": {"bar": "missed, with an error in a change of 0.63 eV, where 0.5 was allowed and predicting no change gives 1.03", "least_change_taken_as_resolved": "0.65 eV"}}, "failed": {"barrier for electrons": "an error in a change of 1.63 eV, against a bar of 0.50 and 1.60 for predicting no change"}}, "known_limit": "Against 12 measured cases on GaN and SiC, ten of this method's conduction edges were within about 0.8 eV, as often high as low. MgO's was about 3 eV too low, and that of an oxide of Al and Ti 1.5 eV too high. So a change in the barrier for electrons between insulators was no better than predicting none.", "caveats": ["By our own rule, a cell is partly crystallised if its cations' strongest Bragg peak is over half a perfect crystal's. Glassy ones have 0.15 to 0.4 of it, and some lie between.", "The hybrid's gaps of these glasses can miss those of real films by about 2 eV either way. Silica's is 9.9 eV against a measured 8.9 (Afanas'ev and Stesmans, 2000), and MgO's barriers on GaN are 2.3 eV for holes and 0.1 for electrons, against a measured 1.2 and 2.8 (Supardan and colleagues, 2019)."], "against_photoemission": "This very pair wasn't compared. In the check's HfO₂ on GaN, the barrier for holes is 0.31 eV above the median of 2 series of measurements (whose values span 1.3 eV). Nitrogen moves the valence edge, and this design may miss by another amount.", "quench_ps": 13.8, "partly_crystallised": false, "strongest_bragg_peak_of_the_cations": 0.257, "barriers_ev": {"electrons": 0.975, "holes": 0.255}, "r2scan_gap_at_one_k_point_ev": 2.107, "largest_force_left_ev_angstrom": 0.093, "structure_from_learned_potential": {"lattice_angstrom": [[9.567, 5.524, 0.0], [-9.567, 5.524, 0.0], [0.0, 0.0, 46.578]], "sites_fractional": [["Ga", 0.9975, 0.5004, 0.5935], ["Ga", 0.1597, 0.8334, 0.603], ["Ga", 0.992, 0.9983, 0.6072], ["Ga", 0.1674, 0.3299, 0.6009], ["Ga", 0.313, 0.6543, 0.6068], ["Ga", 0.3323, 0.1606, 0.6011], ["Ga", 0.4972, 0.4985, 0.6028], ["Ga", 0.6528, 0.8243, 0.6051], ["Ga", 0.4973, 0.9969, 0.6029], ["Ga", 0.6596, 0.3272, 0.6015], ["Ga", 0.8283, 0.6635, 0.5986], ["Ga", 0.8379, 0.1784, 0.6017], ["N", 0.1624, 0.6682, 0.5876], ["N", 0.3303, 0.9939, 0.5881], ["N", 0.1614, 0.1592, 0.5894], ["N", 0.3314, 0.5003, 0.5894], ["N", 0.4856, 0.8226, 0.5908], ["N", 0.496, 0.3323, 0.5881], ["N", 0.661, 0.666, 0.5883], ["N", 0.8248, 0.9994, 0.5916], ["N", 0.6654, 0.1651, 0.5882], ["N", 0.8269, 0.4933, 0.5872], ["N", 0.9938, 0.8353, 0.5883], ["N", 0.0046, 0.3365, 0.5864], ["Ga", 0.1695, 0.6695, 0.5458], ["Ga", 0.3334, 0.9991, 0.5466], ["Ga", 0.1653, 0.1643, 0.5471], ["Ga", 0.3336, 0.5012, 0.5472], ["Ga", 0.4979, 0.8315, 0.5481], ["Ga", 0.4991, 0.3335, 0.5464], ["Ga", 0.6649, 0.6672, 0.5465], ["Ga", 0.8324, 0.9988, 0.5482], ["Ga", 0.6663, 0.166, 0.5465], ["Ga", 0.8309, 0.4989, 0.5449], ["Ga", 0.0003, 0.8353, 0.5469], ["Ga", 0.0005, 0.3319, 0.5448], ["N", 0.0, 0.5, 0.5329], ["N", 0.1667, 0.8333, 0.5329], ["N", 0.0, 0.0, 0.5329], ["N", 0.1667, 0.3333, 0.5329], ["N", 0.3333, 0.6667, 0.5329], ["N", 0.3333, 0.1667, 0.5329], ["N", 0.5, 0.5, 0.5329], ["N", 0.6667, 0.8333, 0.5329], ["N", 0.5, 0.0, 0.5329], ["N", 0.6667, 0.3333, 0.5329], ["N", 0.8333, 0.6667, 0.5329], ["N", 0.8333, 0.1667, 0.5329], ["Ga", 0.0, 0.5, 0.4909], ["Ga", 0.1667, 0.8333, 0.4909], ["Ga", 0.0, 0.0, 0.4909], ["Ga", 0.1667, 0.3333, 0.4909], ["Ga", 0.3333, 0.6667, 0.4909], ["Ga", 0.3333, 0.1667, 0.4909], ["Ga", 0.5, 0.5, 0.4909], ["Ga", 0.6667, 0.8333, 0.4909], ["Ga", 0.5, 0.0, 0.4909], ["Ga", 0.6667, 0.3333, 0.4909], ["Ga", 0.8333, 0.6667, 0.4909], ["Ga", 0.8333, 0.1667, 0.4909], ["N", 0.1667, 0.6667, 0.4771], ["N", 0.3333, 1.0, 0.4771], ["N", 0.1667, 0.1667, 0.4771], ["N", 0.3333, 0.5, 0.4771], ["N", 0.5, 0.8333, 0.4771], ["N", 0.5, 0.3333, 0.4771], ["N", 0.6667, 0.6667, 0.4771], ["N", 0.8333, 1.0, 0.4771], ["N", 0.6667, 0.1667, 0.4771], ["N", 0.8333, 0.5, 0.4771], ["N", 0.0, 0.8333, 0.4771], ["N", 1.0, 0.3333, 0.4771], ["Ga", 0.1667, 0.6667, 0.4351], ["Ga", 0.3333, 1.0, 0.4351], ["Ga", 0.1667, 0.1667, 0.4351], ["Ga", 0.3333, 0.5, 0.4351], ["Ga", 0.5, 0.8333, 0.4351], ["Ga", 0.5, 0.3333, 0.4351], ["Ga", 0.6667, 0.6667, 0.4351], ["Ga", 0.8333, 1.0, 0.4351], ["Ga", 0.6667, 0.1667, 0.4351], ["Ga", 0.8333, 0.5, 0.4351], ["Ga", 0.0, 0.8333, 0.4351], ["Ga", 1.0, 0.3333, 0.4351], ["N", 0.0, 0.5, 0.4214], ["N", 0.1667, 0.8333, 0.4214], ["N", 0.0, 0.0, 0.4214], ["N", 0.1667, 0.3333, 0.4214], ["N", 0.3333, 0.6667, 0.4214], ["N", 0.3333, 0.1667, 0.4214], ["N", 0.5, 0.5, 0.4214], ["N", 0.6667, 0.8333, 0.4214], ["N", 0.5, 0.0, 0.4214], ["N", 0.6667, 0.3333, 0.4214], ["N", 0.8333, 0.6667, 0.4214], ["N", 0.8333, 0.1667, 0.4214], ["Ga", 0.0, 0.5, 0.3793], ["Ga", 0.1667, 0.8333, 0.3793], ["Ga", 0.0, 0.0, 0.3793], ["Ga", 0.1667, 0.3333, 0.3793], ["Ga", 0.3333, 0.6667, 0.3793], ["Ga", 0.3333, 0.1667, 0.3793], ["Ga", 0.5, 0.5, 0.3793], ["Ga", 0.6667, 0.8333, 0.3793], ["Ga", 0.5, 0.0, 0.3793], ["Ga", 0.6667, 0.3333, 0.3793], ["Ga", 0.8333, 0.6667, 0.3793], ["Ga", 0.8333, 0.1667, 0.3793], ["N", 0.1667, 0.6667, 0.3656], ["N", 0.3333, 1.0, 0.3656], ["N", 0.1667, 0.1667, 0.3656], ["N", 0.3333, 0.5, 0.3656], ["N", 0.5, 0.8333, 0.3656], ["N", 0.5, 0.3333, 0.3656], ["N", 0.6667, 0.6667, 0.3656], ["N", 0.8333, 1.0, 0.3656], ["N", 0.6667, 0.1667, 0.3656], ["N", 0.8333, 0.5, 0.3656], ["N", 0.0, 0.8333, 0.3656], ["N", 1.0, 0.3333, 0.3656], ["H", 0.3333, 1.0, 0.3437], ["H", 0.1667, 0.1667, 0.3437], ["H", 0.3333, 0.5, 0.3437], ["H", 0.5, 0.8333, 0.3437], ["H", 0.6667, 0.6667, 0.3437], ["H", 0.6667, 0.1667, 0.3437], ["H", 0.8333, 0.5, 0.3437], ["H", 0.0, 0.8333, 0.3437], ["H", 1.0, 0.3333, 0.3437], ["Ga", 0.0056, 0.5036, 0.9958], ["Ga", 0.1664, 0.8344, 0.0012], ["Ga", 0.0027, 0.0023, 0.0017], ["Ga", 0.1629, 0.3293, 0.9986], ["Ga", 0.3341, 0.669, 0.0007], ["Ga", 0.3364, 0.164, 0.999], ["Ga", 0.502, 0.5025, 0.0001], ["Ga", 0.6703, 0.8359, 0.0009], ["Ga", 0.5011, 0.996, 0.0011], ["Ga", 0.6696, 0.3328, 0.9997], ["Ga", 0.8345, 0.669, 0.0008], ["Ga", 0.836, 0.1681, 0.0036], ["N", 0.1668, 0.6678, 0.0133], ["N", 0.3344, 0.9992, 0.0143], ["N", 0.1716, 0.1683, 0.0135], ["N", 0.3312, 0.4975, 0.0125], ["N", 0.5015, 0.8312, 0.015], ["N", 0.5022, 0.3343, 0.0124], ["N", 0.6675, 0.6665, 0.0142], ["N", 0.8359, 0.0005, 0.015], ["N", 0.6669, 0.1667, 0.0146], ["N", 0.8375, 0.501, 0.012], ["N", 0.0007, 0.8346, 0.0145], ["N", 0.0032, 0.3388, 0.0134], ["Ga", 0.1662, 0.6662, 0.0554], ["Ga", 0.3335, 0.0002, 0.0559], ["Ga", 0.1679, 0.1674, 0.0556], ["Ga", 0.3329, 0.4994, 0.0552], ["Ga", 0.5001, 0.833, 0.0562], ["Ga", 0.5003, 0.3333, 0.0552], ["Ga", 0.6667, 0.6665, 0.056], ["Ga", 0.8334, 0.9995, 0.0566], ["Ga", 0.6662, 0.1667, 0.0562], ["Ga", 0.8347, 0.4999, 0.0548], ["Ga", 0.0002, 0.8334, 0.0562], ["Ga", 0.0016, 0.3356, 0.0555], ["N", 0.0, 0.5, 0.0695], ["N", 0.1667, 0.8333, 0.0695], ["N", 0.0, 0.0, 0.0695], ["N", 0.1667, 0.3333, 0.0695], ["N", 0.3333, 0.6667, 0.0695], ["N", 0.3333, 0.1667, 0.0695], ["N", 0.5, 0.5, 0.0695], ["N", 0.6667, 0.8333, 0.0695], ["N", 0.5, 0.0, 0.0695], ["N", 0.6667, 0.3333, 0.0695], ["N", 0.8333, 0.6667, 0.0695], ["N", 0.8333, 0.1667, 0.0695], ["Ga", 0.0, 0.5, 0.1115], ["Ga", 0.1667, 0.8333, 0.1115], ["Ga", 0.0, 0.0, 0.1115], ["Ga", 0.1667, 0.3333, 0.1115], ["Ga", 0.3333, 0.6667, 0.1115], ["Ga", 0.3333, 0.1667, 0.1115], ["Ga", 0.5, 0.5, 0.1115], ["Ga", 0.6667, 0.8333, 0.1115], ["Ga", 0.5, 0.0, 0.1115], ["Ga", 0.6667, 0.3333, 0.1115], ["Ga", 0.8333, 0.6667, 0.1115], ["Ga", 0.8333, 0.1667, 0.1115], ["N", 0.1667, 0.6667, 0.1253], ["N", 0.3333, 1.0, 0.1253], ["N", 0.1667, 0.1667, 0.1253], ["N", 0.3333, 0.5, 0.1253], ["N", 0.5, 0.8333, 0.1253], ["N", 0.5, 0.3333, 0.1253], ["N", 0.6667, 0.6667, 0.1253], ["N", 0.8333, 1.0, 0.1253], ["N", 0.6667, 0.1667, 0.1253], ["N", 0.8333, 0.5, 0.1253], ["N", 0.0, 0.8333, 0.1253], ["N", 1.0, 0.3333, 0.1253], ["Ga", 0.1667, 0.6667, 0.1673], ["Ga", 0.3333, 1.0, 0.1673], ["Ga", 0.1667, 0.1667, 0.1673], ["Ga", 0.3333, 0.5, 0.1673], ["Ga", 0.5, 0.8333, 0.1673], ["Ga", 0.5, 0.3333, 0.1673], ["Ga", 0.6667, 0.6667, 0.1673], ["Ga", 0.8333, 1.0, 0.1673], ["Ga", 0.6667, 0.1667, 0.1673], ["Ga", 0.8333, 0.5, 0.1673], ["Ga", 0.0, 0.8333, 0.1673], ["Ga", 1.0, 0.3333, 0.1673], ["N", 0.0, 0.5, 0.181], ["N", 0.1667, 0.8333, 0.181], ["N", 0.0, 0.0, 0.181], ["N", 0.1667, 0.3333, 0.181], ["N", 0.3333, 0.6667, 0.181], ["N", 0.3333, 0.1667, 0.181], ["N", 0.5, 0.5, 0.181], ["N", 0.6667, 0.8333, 0.181], ["N", 0.5, 0.0, 0.181], ["N", 0.6667, 0.3333, 0.181], ["N", 0.8333, 0.6667, 0.181], ["N", 0.8333, 0.1667, 0.181], ["Ga", 0.0, 0.5, 0.223], ["Ga", 0.1667, 0.8333, 0.223], ["Ga", 0.0, 0.0, 0.223], ["Ga", 0.1667, 0.3333, 0.223], ["Ga", 0.3333, 0.6667, 0.223], ["Ga", 0.3333, 0.1667, 0.223], ["Ga", 0.5, 0.5, 0.223], ["Ga", 0.6667, 0.8333, 0.223], ["Ga", 0.5, 0.0, 0.223], ["Ga", 0.6667, 0.3333, 0.223], ["Ga", 0.8333, 0.6667, 0.223], ["Ga", 0.8333, 0.1667, 0.223], ["N", 0.1667, 0.6667, 0.2368], ["N", 0.3333, 1.0, 0.2368], ["N", 0.1667, 0.1667, 0.2368], ["N", 0.3333, 0.5, 0.2368], ["N", 0.5, 0.8333, 0.2368], ["N", 0.5, 0.3333, 0.2368], ["N", 0.6667, 0.6667, 0.2368], ["N", 0.8333, 1.0, 0.2368], ["N", 0.6667, 0.1667, 0.2368], ["N", 0.8333, 0.5, 0.2368], ["N", 0.0, 0.8333, 0.2368], ["N", 1.0, 0.3333, 0.2368], ["H", 0.3333, 1.0, 0.2587], ["H", 0.1667, 0.1667, 0.2587], ["H", 0.3333, 0.5, 0.2587], ["H", 0.5, 0.8333, 0.2587], ["H", 0.6667, 0.6667, 0.2587], ["H", 0.6667, 0.1667, 0.2587], ["H", 0.8333, 0.5, 0.2587], ["H", 0.0, 0.8333, 0.2587], ["H", 1.0, 0.3333, 0.2587], ["O", 0.9348, 0.6953, 0.9069], ["La", 0.9672, 0.6169, 0.8629], ["Hf", 0.7389, 0.259, 0.7232], ["O", 0.2428, 0.1198, 0.8534], ["Hf", 0.1969, 0.7373, 0.6732], ["O", 0.0663, 0.0586, 0.7991], ["O", 0.3424, 0.1516, 0.959], ["O", 0.0354, 0.5512, 0.6874], ["O", 0.4653, 0.3252, 0.6865], ["O", 0.0854, 0.4996, 0.8885], ["N", 0.79, 0.1306, 0.9072], ["O", 0.0266, 0.583, 0.7916], ["O", 0.0657, 0.795, 0.6985], ["O", 0.8355, 0.165, 0.9638], ["N", 0.1307, 0.8148, 0.6423], ["La", 0.1106, 0.9458, 0.7394], ["O", 0.6464, 0.3273, 0.6412], ["N", 0.6107, 0.0871, 0.6974], ["Hf", 0.3426, 0.9827, 0.9378], ["O", 0.1974, 0.752, 0.843], ["O", 0.897, 0.2519, 0.6949], ["N", 0.3976, 0.2338, 0.7948], ["N", 0.8519, 0.9733, 0.7219], ["Hf", 0.6942, 0.2167, 0.8756], ["Hf", 0.6589, 0.4863, 0.6657], ["N", 0.7884, 0.671, 0.6906], ["N", 0.9757, 0.989, 0.6488], ["La", 0.4362, 0.5741, 0.8691], ["Hf", 0.9632, 0.1371, 0.9361], ["Hf", 0.5836, 0.3546, 0.82], ["O", 0.3642, 0.7809, 0.7004], ["O", 0.2824, 0.8051, 0.9117], ["Hf", 0.0446, 0.3146, 0.8699], ["O", 0.1826, 0.9903, 0.91], ["O", 0.9904, 0.8658, 0.8538], ["La", 0.716, 0.5077, 0.9264], ["O", 0.1592, 0.8518, 0.9607], ["Hf", 0.619, 0.663, 0.8028], ["O", 0.8456, 0.6906, 0.9612], ["Hf", 0.0026, 0.1963, 0.7223], ["O", 0.3414, 0.6762, 0.9605], ["Hf", 0.904, 0.9286, 0.8242], ["O", 0.5295, 0.5015, 0.8317], ["O", 0.9952, 0.0027, 0.9615], ["La", 0.8951, 0.3234, 0.7995], ["Hf", 0.23, 0.214, 0.8188], ["O", 0.0382, 0.5283, 0.9566], ["Hf", 0.956, 0.8032, 0.6608], ["O", 0.6295, 0.5087, 0.7789], ["Hf", 0.8964, 0.586, 0.7127], ["O", 0.6818, 0.3249, 0.9592], ["O", 0.62, 0.808, 0.645], ["Hf", 0.7367, 0.952, 0.8836], ["O", 0.7949, 0.484, 0.8216], ["O", 0.336, 0.0292, 0.696], ["O", 0.1352, 0.2938, 0.959], ["O", 0.8682, 0.2892, 0.8498], ["Hf", 0.5079, 0.6852, 0.9403], ["O", 0.837, 0.4472, 0.7501], ["O", 0.514, 0.4728, 0.8995], ["O", 0.8151, 0.6336, 0.6375], ["La", 0.7507, 0.0323, 0.6655], ["Hf", 0.1851, 0.6056, 0.9264], ["O", 0.2939, 0.9298, 0.7583], ["Hf", 0.5046, 0.157, 0.6678], ["O", 0.3232, 0.5432, 0.9148], ["O", 0.1609, 0.3201, 0.6403], ["O", 0.3513, 0.1469, 0.6401], ["O", 0.5074, 0.5053, 0.6428], ["Hf", 0.0565, 0.3945, 0.6643], ["N", 0.1801, 0.3563, 0.8368], ["La", 0.2118, 0.1823, 0.67], ["O", 0.1781, 0.1731, 0.7277], ["Hf", 0.6682, 0.1513, 0.9419], ["O", 0.4224, 0.9566, 0.8143], ["N", 0.8884, 0.2164, 0.7533], ["N", 0.2387, 0.6058, 0.6467], ["O", 0.5071, 0.5182, 0.9593], ["La", 0.3235, 0.3181, 0.9295], ["Hf", 0.5949, 0.9317, 0.8206], ["La", 0.353, 0.9694, 0.8641], ["O", 0.7913, 0.0327, 0.8031], ["O", 0.6611, 0.83, 0.9619], ["Hf", 0.9947, 0.8415, 0.9375], ["O", 0.6542, 0.2271, 0.799], ["Hf", 0.85, 0.5881, 0.7806], ["O", 0.9047, 0.9447, 0.9106], ["La", 0.4431, 0.6312, 0.6735], ["O", 0.8809, 0.2445, 0.6397], ["N", 0.7312, 0.4003, 0.6974], ["La", 0.2558, 0.7291, 0.7978], ["La", 0.4617, 0.3646, 0.7354], ["O", 0.4664, 0.7223, 0.8107], ["O", 0.1616, 0.3606, 0.6952], ["O", 0.5175, 0.1188, 0.9091], ["Hf", 0.4427, 0.9628, 0.7216], ["O", 0.6905, 0.8165, 0.8392], ["N", 0.5622, 0.9804, 0.7601], ["Hf", 0.4689, 0.0973, 0.7802], ["O", 0.8301, 0.7403, 0.805], ["O", 0.5386, 0.5958, 0.7192], ["Hf", 0.7425, 0.7505, 0.727], ["O", 0.6731, 0.7867, 0.7665], ["O", 0.5432, 0.2265, 0.8527], ["Hf", 0.7492, 0.0003, 0.7599], ["O", 0.5366, 0.2023, 0.7416], ["N", 0.6003, 0.9959, 0.8608], ["O", 0.5311, 0.026, 0.6418], ["N", 0.5026, 0.9968, 0.9611], ["O", 0.5908, 0.7701, 0.9011], ["N", 0.8947, 0.7212, 0.7463], ["Hf", 0.0765, 0.038, 0.8815], ["O", 0.9232, 0.0651, 0.8577], ["O", 0.776, 0.4085, 0.891], ["N", 0.1063, 0.2223, 0.9013]]}, "structure_after_r2scan": {"lattice_angstrom": [[9.567, 5.524, 0.0], [-9.567, 5.524, 0.0], [0.0, 0.0, 46.578]], "sites_fractional": [["Ga", 0.0004, 0.5018, 0.5947], ["Ga", 0.1623, 0.8343, 0.603], ["Ga", 0.9944, 0.9996, 0.6074], ["Ga", 0.1699, 0.3312, 0.6011], ["Ga", 0.3161, 0.656, 0.6069], ["Ga", 0.3354, 0.1617, 0.6012], ["Ga", 0.4997, 0.4991, 0.6031], ["Ga", 0.6551, 0.8251, 0.6051], ["Ga", 0.5002, 0.9979, 0.6026], ["Ga", 0.6623, 0.329, 0.6017], ["Ga", 0.8297, 0.664, 0.599], ["Ga", 0.8402, 0.1805, 0.6019], ["N", 0.165, 0.6693, 0.5876], ["N", 0.3332, 0.9953, 0.5881], ["N", 0.1643, 0.1605, 0.5895], ["N", 0.334, 0.5014, 0.5894], ["N", 0.4888, 0.8241, 0.5905], ["N", 0.4986, 0.3335, 0.5881], ["N", 0.6629, 0.6665, 0.5884], ["N", 0.827, 0.0011, 0.5917], ["N", 0.6678, 0.167, 0.5881], ["N", 0.8297, 0.4947, 0.5874], ["N", 0.9954, 0.8358, 0.5885], ["N", 0.0071, 0.3379, 0.5866], ["Ga", 0.1694, 0.6695, 0.546], ["Ga", 0.3336, 0.9992, 0.5467], ["Ga", 0.1656, 0.1644, 0.5474], ["Ga", 0.334, 0.5014, 0.5474], ["Ga", 0.4981, 0.8315, 0.5481], ["Ga", 0.4994, 0.3338, 0.5466], ["Ga", 0.6651, 0.6672, 0.5467], ["Ga", 0.8324, 0.999, 0.5484], ["Ga", 0.6664, 0.1663, 0.5466], ["Ga", 0.8314, 0.499, 0.5453], ["Ga", 0.0004, 0.8353, 0.5471], ["Ga", 0.0009, 0.3324, 0.5451], ["N", 0.0, 0.5, 0.5329], ["N", 0.1667, 0.8333, 0.5329], ["N", 0.0, 0.0, 0.5329], ["N", 0.1667, 0.3333, 0.5329], ["N", 0.3333, 0.6667, 0.5329], ["N", 0.3333, 0.1667, 0.5329], ["N", 0.5, 0.5, 0.5329], ["N", 0.6667, 0.8333, 0.5329], ["N", 0.5, 0.0, 0.5329], ["N", 0.6667, 0.3333, 0.5329], ["N", 0.8333, 0.6667, 0.5329], ["N", 0.8333, 0.1667, 0.5329], ["Ga", 0.0, 0.5, 0.4909], ["Ga", 0.1667, 0.8333, 0.4909], ["Ga", 0.0, 0.0, 0.4909], ["Ga", 0.1667, 0.3333, 0.4909], ["Ga", 0.3333, 0.6667, 0.4909], ["Ga", 0.3333, 0.1667, 0.4909], ["Ga", 0.5, 0.5, 0.4909], ["Ga", 0.6667, 0.8333, 0.4909], ["Ga", 0.5, 0.0, 0.4909], ["Ga", 0.6667, 0.3333, 0.4909], ["Ga", 0.8333, 0.6667, 0.4909], ["Ga", 0.8333, 0.1667, 0.4909], ["N", 0.1667, 0.6667, 0.4771], ["N", 0.3333, 1.0, 0.4771], ["N", 0.1667, 0.1667, 0.4771], ["N", 0.3333, 0.5, 0.4771], ["N", 0.5, 0.8333, 0.4771], ["N", 0.5, 0.3333, 0.4771], ["N", 0.6667, 0.6667, 0.4771], ["N", 0.8333, 1.0, 0.4771], ["N", 0.6667, 0.1667, 0.4771], ["N", 0.8333, 0.5, 0.4771], ["N", 0.0, 0.8333, 0.4771], ["N", 1.0, 0.3333, 0.4771], ["Ga", 0.1667, 0.6667, 0.4351], ["Ga", 0.3333, 1.0, 0.4351], ["Ga", 0.1667, 0.1667, 0.4351], ["Ga", 0.3333, 0.5, 0.4351], ["Ga", 0.5, 0.8333, 0.4351], ["Ga", 0.5, 0.3333, 0.4351], ["Ga", 0.6667, 0.6667, 0.4351], ["Ga", 0.8333, 1.0, 0.4351], ["Ga", 0.6667, 0.1667, 0.4351], ["Ga", 0.8333, 0.5, 0.4351], ["Ga", 0.0, 0.8333, 0.4351], ["Ga", 1.0, 0.3333, 0.4351], ["N", 0.0, 0.5, 0.4214], ["N", 0.1667, 0.8333, 0.4214], ["N", 0.0, 0.0, 0.4214], ["N", 0.1667, 0.3333, 0.4214], ["N", 0.3333, 0.6667, 0.4214], ["N", 0.3333, 0.1667, 0.4214], ["N", 0.5, 0.5, 0.4214], ["N", 0.6667, 0.8333, 0.4214], ["N", 0.5, 0.0, 0.4214], ["N", 0.6667, 0.3333, 0.4214], ["N", 0.8333, 0.6667, 0.4214], ["N", 0.8333, 0.1667, 0.4214], ["Ga", 0.0, 0.5, 0.3793], ["Ga", 0.1667, 0.8333, 0.3793], ["Ga", 0.0, 0.0, 0.3793], ["Ga", 0.1667, 0.3333, 0.3793], ["Ga", 0.3333, 0.6667, 0.3793], ["Ga", 0.3333, 0.1667, 0.3793], ["Ga", 0.5, 0.5, 0.3793], ["Ga", 0.6667, 0.8333, 0.3793], ["Ga", 0.5, 0.0, 0.3793], ["Ga", 0.6667, 0.3333, 0.3793], ["Ga", 0.8333, 0.6667, 0.3793], ["Ga", 0.8333, 0.1667, 0.3793], ["N", 0.1667, 0.6667, 0.3656], ["N", 0.3333, 1.0, 0.3656], ["N", 0.1667, 0.1667, 0.3656], ["N", 0.3333, 0.5, 0.3656], ["N", 0.5, 0.8333, 0.3656], ["N", 0.5, 0.3333, 0.3656], ["N", 0.6667, 0.6667, 0.3656], ["N", 0.8333, 1.0, 0.3656], ["N", 0.6667, 0.1667, 0.3656], ["N", 0.8333, 0.5, 0.3656], ["N", 0.0, 0.8333, 0.3656], ["N", 1.0, 0.3333, 0.3656], ["H", 0.3333, 1.0, 0.3437], ["H", 0.1667, 0.1667, 0.3437], ["H", 0.3333, 0.5, 0.3437], ["H", 0.5, 0.8333, 0.3437], ["H", 0.6667, 0.6667, 0.3437], ["H", 0.6667, 0.1667, 0.3437], ["H", 0.8333, 0.5, 0.3437], ["H", 0.0, 0.8333, 0.3437], ["H", 1.0, 0.3333, 0.3437], ["Ga", 0.0066, 0.5042, 0.996], ["Ga", 0.1672, 0.8349, 0.0011], ["Ga", 0.0027, 0.0025, 0.0016], ["Ga", 0.1633, 0.3297, 0.9985], ["Ga", 0.3348, 0.6696, 0.0005], ["Ga", 0.3366, 0.1642, 0.999], ["Ga", 0.503, 0.5031, 0.9999], ["Ga", 0.67, 0.8362, 0.0009], ["Ga", 0.5019, 0.997, 0.0009], ["Ga", 0.6705, 0.3337, 0.9996], ["Ga", 0.8352, 0.6697, 0.0007], ["Ga", 0.8364, 0.1689, 0.0034], ["N", 0.168, 0.6685, 0.0133], ["N", 0.335, 0.9997, 0.0143], ["N", 0.1718, 0.1684, 0.0136], ["N", 0.332, 0.4982, 0.0125], ["N", 0.5017, 0.8318, 0.015], ["N", 0.5029, 0.3349, 0.0125], ["N", 0.6683, 0.6671, 0.0143], ["N", 0.8362, 0.0012, 0.015], ["N", 0.6678, 0.168, 0.0147], ["N", 0.8386, 0.502, 0.0122], ["N", 0.0014, 0.8352, 0.0145], ["N", 0.0039, 0.3391, 0.0135], ["Ga", 0.1664, 0.6664, 0.0553], ["Ga", 0.3335, 0.0002, 0.0558], ["Ga", 0.1679, 0.1675, 0.0554], ["Ga", 0.3328, 0.4994, 0.055], ["Ga", 0.5, 0.8331, 0.0561], ["Ga", 0.5003, 0.3334, 0.0551], ["Ga", 0.6668, 0.6666, 0.0559], ["Ga", 0.8334, 0.9996, 0.0564], ["Ga", 0.6662, 0.1669, 0.0561], ["Ga", 0.8348, 0.5001, 0.0548], ["Ga", 0.0002, 0.8336, 0.0561], ["Ga", 0.0016, 0.3356, 0.0554], ["N", 0.0, 0.5, 0.0695], ["N", 0.1667, 0.8333, 0.0695], ["N", 0.0, 0.0, 0.0695], ["N", 0.1667, 0.3333, 0.0695], ["N", 0.3333, 0.6667, 0.0695], ["N", 0.3333, 0.1667, 0.0695], ["N", 0.5, 0.5, 0.0695], ["N", 0.6667, 0.8333, 0.0695], ["N", 0.5, 0.0, 0.0695], ["N", 0.6667, 0.3333, 0.0695], ["N", 0.8333, 0.6667, 0.0695], ["N", 0.8333, 0.1667, 0.0695], ["Ga", 0.0, 0.5, 0.1115], ["Ga", 0.1667, 0.8333, 0.1115], ["Ga", 0.0, 0.0, 0.1115], ["Ga", 0.1667, 0.3333, 0.1115], ["Ga", 0.3333, 0.6667, 0.1115], ["Ga", 0.3333, 0.1667, 0.1115], ["Ga", 0.5, 0.5, 0.1115], ["Ga", 0.6667, 0.8333, 0.1115], ["Ga", 0.5, 0.0, 0.1115], ["Ga", 0.6667, 0.3333, 0.1115], ["Ga", 0.8333, 0.6667, 0.1115], ["Ga", 0.8333, 0.1667, 0.1115], ["N", 0.1667, 0.6667, 0.1253], ["N", 0.3333, 1.0, 0.1253], ["N", 0.1667, 0.1667, 0.1253], ["N", 0.3333, 0.5, 0.1253], ["N", 0.5, 0.8333, 0.1253], ["N", 0.5, 0.3333, 0.1253], ["N", 0.6667, 0.6667, 0.1253], ["N", 0.8333, 1.0, 0.1253], ["N", 0.6667, 0.1667, 0.1253], ["N", 0.8333, 0.5, 0.1253], ["N", 0.0, 0.8333, 0.1253], ["N", 1.0, 0.3333, 0.1253], ["Ga", 0.1667, 0.6667, 0.1673], ["Ga", 0.3333, 1.0, 0.1673], ["Ga", 0.1667, 0.1667, 0.1673], ["Ga", 0.3333, 0.5, 0.1673], ["Ga", 0.5, 0.8333, 0.1673], ["Ga", 0.5, 0.3333, 0.1673], ["Ga", 0.6667, 0.6667, 0.1673], ["Ga", 0.8333, 1.0, 0.1673], ["Ga", 0.6667, 0.1667, 0.1673], ["Ga", 0.8333, 0.5, 0.1673], ["Ga", 0.0, 0.8333, 0.1673], ["Ga", 1.0, 0.3333, 0.1673], ["N", 0.0, 0.5, 0.181], ["N", 0.1667, 0.8333, 0.181], ["N", 0.0, 0.0, 0.181], ["N", 0.1667, 0.3333, 0.181], ["N", 0.3333, 0.6667, 0.181], ["N", 0.3333, 0.1667, 0.181], ["N", 0.5, 0.5, 0.181], ["N", 0.6667, 0.8333, 0.181], ["N", 0.5, 0.0, 0.181], ["N", 0.6667, 0.3333, 0.181], ["N", 0.8333, 0.6667, 0.181], ["N", 0.8333, 0.1667, 0.181], ["Ga", 0.0, 0.5, 0.223], ["Ga", 0.1667, 0.8333, 0.223], ["Ga", 0.0, 0.0, 0.223], ["Ga", 0.1667, 0.3333, 0.223], ["Ga", 0.3333, 0.6667, 0.223], ["Ga", 0.3333, 0.1667, 0.223], ["Ga", 0.5, 0.5, 0.223], ["Ga", 0.6667, 0.8333, 0.223], ["Ga", 0.5, 0.0, 0.223], ["Ga", 0.6667, 0.3333, 0.223], ["Ga", 0.8333, 0.6667, 0.223], ["Ga", 0.8333, 0.1667, 0.223], ["N", 0.1667, 0.6667, 0.2368], ["N", 0.3333, 1.0, 0.2368], ["N", 0.1667, 0.1667, 0.2368], ["N", 0.3333, 0.5, 0.2368], ["N", 0.5, 0.8333, 0.2368], ["N", 0.5, 0.3333, 0.2368], ["N", 0.6667, 0.6667, 0.2368], ["N", 0.8333, 1.0, 0.2368], ["N", 0.6667, 0.1667, 0.2368], ["N", 0.8333, 0.5, 0.2368], ["N", 0.0, 0.8333, 0.2368], ["N", 1.0, 0.3333, 0.2368], ["H", 0.3333, 1.0, 0.2587], ["H", 0.1667, 0.1667, 0.2587], ["H", 0.3333, 0.5, 0.2587], ["H", 0.5, 0.8333, 0.2587], ["H", 0.6667, 0.6667, 0.2587], ["H", 0.6667, 0.1667, 0.2587], ["H", 0.8333, 0.5, 0.2587], ["H", 0.0, 0.8333, 0.2587], ["H", 1.0, 0.3333, 0.2587], ["O", 0.9364, 0.6947, 0.9068], ["La", 0.973, 0.6138, 0.8628], ["Hf", 0.7492, 0.2614, 0.7232], ["O", 0.2483, 0.1202, 0.8535], ["Hf", 0.2081, 0.7445, 0.6734], ["O", 0.0744, 0.0571, 0.7996], ["O", 0.3433, 0.1509, 0.9593], ["O", 0.0513, 0.556, 0.6883], ["O", 0.4736, 0.323, 0.6869], ["O", 0.0895, 0.4978, 0.8884], ["N", 0.7914, 0.1273, 0.9073], ["O", 0.0343, 0.5845, 0.7926], ["O", 0.0739, 0.7959, 0.6983], ["O", 0.8356, 0.1646, 0.9638], ["N", 0.1356, 0.8152, 0.6423], ["La", 0.1222, 0.9484, 0.739], ["O", 0.6518, 0.3287, 0.6413], ["N", 0.6199, 0.0896, 0.6972], ["Hf", 0.3444, 0.9825, 0.9378], ["O", 0.2049, 0.7514, 0.8441], ["O", 0.9067, 0.2515, 0.6951], ["N", 0.4038, 0.2336, 0.7941], ["N", 0.865, 0.9754, 0.7223], ["Hf", 0.7008, 0.2164, 0.8754], ["Hf", 0.6655, 0.4862, 0.6667], ["N", 0.7986, 0.6715, 0.6911], ["N", 0.9812, 0.9904, 0.6489], ["La", 0.4381, 0.5726, 0.8686], ["Hf", 0.9648, 0.1365, 0.9363], ["Hf", 0.5913, 0.3559, 0.8198], ["O", 0.3789, 0.783, 0.6996], ["O", 0.2821, 0.8029, 0.912], ["Hf", 0.0499, 0.3127, 0.8696], ["O", 0.1877, 0.992, 0.9103], ["O", 0.9984, 0.8658, 0.854], ["La", 0.7184, 0.5074, 0.9261], ["O", 0.1611, 0.851, 0.961], ["Hf", 0.6258, 0.6637, 0.803], ["O", 0.8479, 0.6903, 0.9612], ["Hf", 0.0118, 0.1971, 0.7226], ["O", 0.3434, 0.676, 0.9604], ["Hf", 0.9114, 0.9281, 0.8247], ["O", 0.5354, 0.5013, 0.8318], ["O", 0.9953, 0.001, 0.9617], ["La", 0.9027, 0.3269, 0.7993], ["Hf", 0.2373, 0.2141, 0.8187], ["O", 0.0417, 0.527, 0.957], ["Hf", 0.9615, 0.8045, 0.6608], ["O", 0.6377, 0.5084, 0.7794], ["Hf", 0.9083, 0.588, 0.7129], ["O", 0.6829, 0.3249, 0.9594], ["O", 0.6243, 0.8078, 0.6449], ["Hf", 0.7405, 0.9491, 0.8837], ["O", 0.8016, 0.4841, 0.822], ["O", 0.3425, 0.0223, 0.6954], ["O", 0.1359, 0.2933, 0.9592], ["O", 0.8744, 0.291, 0.8498], ["Hf", 0.5088, 0.6833, 0.9401], ["O", 0.8468, 0.4496, 0.7503], ["O", 0.5171, 0.4702, 0.8994], ["O", 0.8187, 0.6356, 0.6378], ["La", 0.7582, 0.0315, 0.6654], ["Hf", 0.1866, 0.604, 0.9265], ["O", 0.3019, 0.9267, 0.7585], ["Hf", 0.5117, 0.1556, 0.6677], ["O", 0.3259, 0.5424, 0.9148], ["O", 0.1666, 0.3224, 0.6404], ["O", 0.3574, 0.1481, 0.64], ["O", 0.5115, 0.5031, 0.6429], ["Hf", 0.0629, 0.3961, 0.6649], ["N", 0.187, 0.3562, 0.8372], ["La", 0.2229, 0.1878, 0.6702], ["O", 0.1902, 0.1775, 0.7278], ["Hf", 0.6695, 0.1515, 0.9417], ["O", 0.4305, 0.9602, 0.8145], ["N", 0.8966, 0.2169, 0.7532], ["N", 0.2439, 0.6084, 0.6466], ["O", 0.5088, 0.5174, 0.9593], ["La", 0.326, 0.3171, 0.9292], ["Hf", 0.6008, 0.9319, 0.8206], ["La", 0.3584, 0.9701, 0.8645], ["O", 0.7985, 0.0334, 0.8035], ["O", 0.6603, 0.8271, 0.962], ["Hf", 0.9965, 0.8403, 0.9374], ["O", 0.6607, 0.2279, 0.7988], ["Hf", 0.8577, 0.59, 0.7807], ["O", 0.9091, 0.9435, 0.9106], ["La", 0.4455, 0.6264, 0.6741], ["O", 0.8862, 0.2466, 0.6398], ["N", 0.7469, 0.4033, 0.6968], ["La", 0.2632, 0.7328, 0.7985], ["La", 0.4656, 0.3634, 0.7365], ["O", 0.4711, 0.7203, 0.8112], ["O", 0.1725, 0.3645, 0.6951], ["O", 0.5175, 0.1153, 0.9093], ["Hf", 0.4534, 0.9621, 0.7215], ["O", 0.6973, 0.8172, 0.8392], ["N", 0.5716, 0.9812, 0.7602], ["Hf", 0.4763, 0.0984, 0.78], ["O", 0.8365, 0.7403, 0.8054], ["O", 0.5471, 0.5947, 0.7187], ["Hf", 0.753, 0.7523, 0.7271], ["O", 0.6801, 0.7864, 0.7665], ["O", 0.5509, 0.2286, 0.8527], ["Hf", 0.7578, 0.0009, 0.7606], ["O", 0.5445, 0.2021, 0.7411], ["N", 0.6063, 0.9953, 0.8607], ["O", 0.5348, 0.025, 0.6414], ["N", 0.5054, 0.9968, 0.961], ["O", 0.5937, 0.7674, 0.9009], ["N", 0.9051, 0.7244, 0.7466], ["Hf", 0.0816, 0.0373, 0.8817], ["O", 0.9291, 0.0648, 0.858], ["O", 0.7818, 0.4049, 0.8922], ["N", 0.1101, 0.2213, 0.9016]]}, "definitions": "The barrier for holes is the channel's valence edge less the insulator's, and that for electrons is the insulator's conduction edge less the channel's. By our own rule, the glass's valence edge passes over one filled level for every 20 anions, which in oxides usually puts it 0.2 to 0.7 eV under the highest, and with nitrogen can put it further. Its conduction edge passes over up to as many empty levels that are spread over fewer than ten atoms.", "run_times": ["r²SCAN and HSE06 on the channel's crystal (4 atoms): 11 s on 16 vCPUs (Intel Xeon).", "melt, quench and vibrations of the glass with PET-MAD, 6 runs (99 atoms): 1,258 to 2,766 s each on 4 vCPUs (AMD EPYC, Intel Xeon).", "r²SCAN relaxation of the glass in the DFT code, 6 runs (99 atoms): 297 to 1,242 s each on 16 vCPUs (Intel Xeon).", "levels of the glass in the DFT code, once with HSE06 and twice with dielectric-dependent PBE0, 6 runs (99 atoms): 712 to 1,100 s each on 16 vCPUs (Intel Xeon).", "melt and quench of the insulator on the channel with PET-MAD, 10 runs (283 atoms): 1,078 to 2,027 s each on 16 vCPUs (AMD EPYC, Intel Xeon).", "r²SCAN relaxation of the stack in the DFT code, 10 runs (373 atoms): 507 to 1,505 s each on 16 vCPUs (Intel Xeon)."]}